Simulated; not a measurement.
{"formula": "ScRu3Sn2", "space_group": "P-3m1", "property": "electric field gradients and quadrupole couplings", "method": {"name": "r²SCAN", "program": "dft", "known_error": "In our tests on 74 crystals, 83 quadrupole couplings of various elements lay typically 10% from the measured ones, and within 25% four times in five, though small ones can be far off."}, "notes": ["The gradients are for atoms at rest. Vzz is the tensor's principal value of largest size. A coupling is the size of eQVzz/h, for the isotope's tabulated quadrupole moment Q (Stone, IAEA, INDC(NDS)-0833, 2021). A site's number counts its element's sites in the structure's order.", "Spin–orbit coupling is left out, which can move the gradients at and beside Sn. In our tests it moved some heavy elements' by next to nothing, and Bi's in Bi₂Se₃ by over half."], "values": {"sites": {"Sc": {"Vzz_1e21_V_per_m2": 0.08, "asymmetry": 0.0, "Vzz_axis": "along c (towards a neighbouring Ru)", "isotope": "45Sc", "quadrupole_coupling_size_MHz": 0.42, "highest_NQR_line_MHz": 0.09}, "Ru1": {"Vzz_1e21_V_per_m2": 1.44, "asymmetry": 0.0, "isotope": "101Ru", "quadrupole_coupling_size_MHz": 16.0, "highest_NQR_line_MHz": 4.79}, "Ru2": {"Vzz_1e21_V_per_m2": 0.87, "asymmetry": 0.0, "isotope": "101Ru", "quadrupole_coupling_size_MHz": 9.68, "highest_NQR_line_MHz": 2.9}, "Ru3": {"Vzz_1e21_V_per_m2": 0.15, "asymmetry": 0.0, "isotope": "101Ru", "quadrupole_coupling_size_MHz": 1.67, "highest_NQR_line_MHz": 0.502}, "Sn1": {"Vzz_1e21_V_per_m2": 2.08, "asymmetry": 0.0}, "Sn2": {"Vzz_1e21_V_per_m2": -2.69, "asymmetry": 0.0}, "Sn3": {"Vzz_1e21_V_per_m2": 0.97, "asymmetry": 0.0}}}, "structure": {"cell": {"a": 4.516, "c": 11.037}, "sites": [["Sc", "2d", "1/3", "2/3", 0.1666], ["Ru", "2c", 0, 0, 0.256], ["Ru", "2d", "1/3", "2/3", 0.4233], ["Ru", "2d", "1/3", "2/3", 0.9183], ["Sn", "1a", 0, 0, 0], ["Sn", "1b", 0, 0, 0.5], ["Sn", "2d", "1/3", "2/3", 0.6755]], "relaxed_in": "r²SCAN", "starting_structure": "a guess, made by putting other elements into another crystal's structure, and relaxing or resizing it with learned potentials"}, "ground_state": {"method": "r²SCAN", "program": "dft", "energy_above_hull_meV_per_atom": 0, "magnetic_order": "none"}, "notes_on_the_results": {"notes": ["At Ru1, Ru2, Ru3, Sn1, Sn2 and Sn3, a coarser mesh of k-points may change the gradient by up to a quarter, or by 0.04 × 10²¹ V/m² where it is small."]}, "run_times": {"this_property": ["r²SCAN single point with electric field gradients (12 atoms, 1,125 k-points): 13 s on 16 vCPUs (AMD EPYC).", "r²SCAN single point with electric field gradients (12 atoms, 605 k-points): 25 s on 4 vCPUs (AMD EPYC).", "Together these used 5.1 vCPU-minutes."]}}